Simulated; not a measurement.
{"formula": "BaAl2O4", "space_group": "P6_322", "property": "a calculation that gave no result", "of": {"calculation": "a search for hops corrected by DFT", "settings": {"ion": "Ba", "by": "interstitial", "directions": 3}}, "method": {"name": "a search for hops corrected by DFT, for the crystal as relaxed in r²SCAN", "program": "UPET 0.3.1, and the DFT code"}, "notes": ["The remaining notes are on the crystal's structure and ground state.", "The gap in r²SCAN is typically 20 to 30% too narrow, by our tests."], "structure": {"cell": {"a": 5.203, "c": 8.894}, "sites": [["Ba", "2b", 0, 0, 0.25], ["Al", "4f", "1/3", "2/3", 0.0541], ["O", "2c", "1/3", "2/3", 0.25], ["O", "6g", 0.6463, 0, 0]], "relaxed_in": "r²SCAN", "starting_structure": "a calculated one from the Materials Project"}, "ground_state": {"method": "r²SCAN", "program": "dft", "energy_above_hull_meV_per_atom": 0, "magnetic_order": "none"}, "notes_on_the_results": {"notes": ["No barrier is given for interstitial Ba in all three directions, since DFT didn't settle the saddle in 10 steps from the learned potential's structure. The search ran in the learned potential PET-MAD, in a supercell of 56 atoms that repeats every 8.9 Å, with the crystal's lattice held. The interstitial is made by adding Ba²⁺, against a uniform background charge. In PET-MAD the perfect supercell is slightly unstable: relaxed from small random shifts, its atoms end up to 0.44 Å from their sites, and its energy falls by 1.9 meV per atom, or 0.11 eV in all. The hops are those of the distorted supercell, with one of each kind standing for the rest. As the potential relaxes it in this supercell, without DFT, the interstitial is at (0.67, 0.33, 0.25), with 8 O at 2.63 to 3.00 Å and 2 Al at 2.86 Å. Energies are counted from the interstitial's lowest form, and the potential's values, in the same supercell, are in brackets. Those, and the lengths of the hops, come from structures that the potential relaxed and DFT didn't. The hop calculated in r²SCAN is one of 5.34 Å, with its saddle at 3.91 eV (3.67). DFT's steps broke off before they had settled the saddle at 3.91 eV, so that energy is only the last step's, and is no result. The potential's own energies, on structures that it relaxed and DFT didn't, give 3.67 eV in this supercell. Taken as they stand, DFT's give a path in all three directions at 3.91 eV. That figure comes from a run that broke down, so it is no result. The potential's own figures are also in doubt, since the top of a hop that may decide the barrier changes from 1.25 to 0.86 eV between supercells of 56 and 168 atoms. Within one search, any second potential only recalculates the energies, with no atom moved, and its figures aren't given here."]}, "run_times": {"this_calculation": ["The learned potential PET-MAD, relaxations and nudged elastic bands for an interstitial's hops (57 atoms, at least 4 paths, minima and saddles relaxed again with 169 atoms): 9.3 min on 16 vCPUs (Intel Xeon).", "The learned potential PET-MAD, finite-difference Hessian to precondition DFT's steps, 2 runs (57 atoms): 32 to 36 s each on 4 vCPUs (Intel Xeon).", "r²SCAN single point, 13 runs (57 atoms, 1 k-point, charged cell): 10 to 19 s each on 4 vCPUs (AMD EPYC), summing to 2.8 min.", "Together these used 2.8 vCPU-hours."]}}